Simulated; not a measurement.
{"formula": "Sr2Ni5Zn5", "space_group": "Pmmm", "property": "plasma frequency and Fermi velocity", "method": {"name": "r²SCAN", "program": "The DFT code and BoltzTraP2 26.3.1", "known_error": "In our tests on 28 metals, its plasma frequencies missed the measured ones by 13% in the median and were mostly too high, most of all in the magnets Fe and FeSn, at 1.7 and 2.6 times the measured."}, "notes": ["BoltzTraP2 interpolated the bands from 1242 irreducible k-points. The sums over the Fermi surface are at 300 K, without spin–orbit coupling. The plasma frequency is Drude's, unscreened. All electrons are taken to have one mean free path λ, which isn't calculated. Correlations that make electrons heavier are left out."], "values": {"plasma_frequency_eV": 4.27, "rms_fermi_velocity_1e5_m_per_s": 5.02, "resistivity_times_mean_free_path_1e-16_ohm_m2": 14.5, "lowest_plasma_frequency_eV": 3.01, "highest_plasma_frequency_eV": 6.01, "resistivity_times_mean_free_path_along_best_axis_1e-16_ohm_m2": 8.21, "resistivity_times_mean_free_path_along_worst_axis_1e-16_ohm_m2": 23.7}, "structure": {"cell": {"a": 3.912, "b": 5.271, "c": 9.165}, "sites": [["Sr", "1a", 0, 0, 0], ["Sr", "1g", 0, 0.5, 0.5], ["Ni", "1d", 0.5, 0, 0.5], ["Ni", "4v", 0.5, 0.2473, 0.2526], ["Zn", "1f", 0.5, 0.5, 0], ["Zn", "2q", 0, 0, 0.3327], ["Zn", "2r", 0, 0.5, 0.1788]], "relaxed_in": "r²SCAN", "starting_structure": "a calculated one from the Alexandria database"}, "ground_state": {"method": "r²SCAN", "program": "dft", "energy_above_hull_meV_per_atom": 35, "magnetic_order": "none"}, "notes_on_the_results": {"notes": ["The plasma frequency is 6.01 eV along a, 3.08 along c and 3.01 along b, with a root mean square of 4.27. On their own k-mesh, these sums have 0.44 states per eV and atom at the Fermi level.", "The resistivity times λ is 8.21 × 10⁻¹⁶ Ω m² along a, 23.6 along c and 23.7 along b, with a harmonic mean of 14.5."]}, "run_times": {"this_property": ["r²SCAN single point with band energies, 8 runs (12 atoms, 210 k-points): from 10 s (bands at 80 k-points) to 24 s (bands at 621 k-points) on 16 vCPUs (AMD EPYC), summing to 2.5 min.", "BoltzTraP2, band interpolation and Boltzmann transport, 4 runs (12 atoms, 9 bands): from 3 s (80 irreducible k-points) to 11 s (1,242 irreducible k-points) on 4 vCPUs (Intel Xeon), summing to 23 s.", "Together these used 42 vCPU-minutes."]}}